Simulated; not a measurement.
{"material": "amorphous Al₇₆Si₁₂Zr₁₂ oxide", "family": "optical oxide films and glasses", "design": {"base": "Al", "second": "Si", "second_percent": 12, "third": "Zr", "third_percent": 12, "fourth": null, "fourth_percent": 0}, "nominal_atomic_percent": {"Al": 29.01, "O": 61.83, "Si": 4.58, "Zr": 4.58}, "method": "One cell of this glass, which learned potentials quenched from the melt and DFT then relaxed. One cell's values scatter about the glass's. Springs kept the hot anions from pairing. So fast a quench leaves more disorder than a real glass has, and the composition may really crystallise or unmix. VASP then calculated the cells in r²SCAN+rVV10 at one k-point, without spin. A cell counts as relaxed if no force is over 0.15 eV/Å. A learned potential proposes how the ions follow a strain or a field, and directions in which it slides are pinned. That can leave one cell's modulus a fifth too high. The moduli are Voigt's averages, an upper bound. Neighbours are counted within 1.32 times the cation's usual distance to its three nearest anions, and their means are over the cations. The mean bond length averages each kind of bond's median. The formation energy is from the elements' crystals and molecules, whose runs had their own cutoff and k-meshes, with no correction. The electrons' responses are plain r²SCAN's. The spectrum is of independent electrons on a finer mesh, with the empty bands raised by HSE06's shift. Tauc's line is fitted where α is 30,000 to 200,000 per cm, and no gap is given where it ends well below the cells' lowest transitions. The index is at 633 nm, from ε∞ in a finite field, with that spectrum's dispersion.", "check_against_measurements": {"summary": "Against measurements on dense films and bulk glasses of oxides and oxynitrides, this method's mean error, and its root-mean-square error in a change, were: density 1% low and 5% (45 cases); Young's modulus 18% low and 21% (29 cases); index 1% high and 3% (34 cases); dielectric constant κ 3% low and 37% (76 cases); Tauc gap 13% low and 23% (31 cases, and 1 with no value). Over amorphous materials of all sorts, they were 1% high and 2% for 50 bond lengths, and 1% high and 13% for 53 coordination numbers. No formation energy or thermal conductivity was compared.", "properties": {"density": {"bar": "met", "least_change_taken_as_resolved": "12%"}, "Young's modulus": {"bar": "missed, with an error in a change of 21% (23% among films), against a bar of 11% and 64% for predicting no change", "least_change_taken_as_resolved": "26%"}, "refractive index": {"bar": "missed, with an error in a change of 4.1% among films, against a bar of 3.5% and 19% for predicting no change", "least_change_taken_as_resolved": "7%"}, "dielectric constant κ": {"bar": "missed, with an error in a change of 37% (45% among films), against a bar of 15% and 90% for predicting no change", "least_change_taken_as_resolved": "57%"}, "Tauc gap": {"bar": "missed, with an error in a change of 23%, against a bar of 9% and 39% for predicting no change", "least_change_taken_as_resolved": "26%"}, "mean bond length": {"bar": "missed, with an error in a change of 2.7% among films, against a bar of 2% and 22% for predicting no change", "least_change_taken_as_resolved": "4%"}, "mean coordination number": {"bar": "missed, with an error in a change of 13% (15% among films), against a bar of 10% and 69% for predicting no change", "least_change_taken_as_resolved": "17%"}}}, "atoms_in_the_cell": {"Al": 30, "O": 63, "Si": 5, "Zr": 4}, "density_g_per_cm3": 3.245, "youngs_modulus_gpa": 120.278, "mean_coordination": 4.538, "mean_bond_length_angstrom": 1.824, "formation_energy_ev_per_atom": -3.21, "static_dielectric_constant": 9.302, "refractive_index": 1.701, "tauc_gap_ev": 5.664, "bulk_modulus_gpa": 88.535, "shear_modulus_gpa": 47.22, "electronic_dielectric_constant": 2.844, "hse06_gap_between_levels_at_gamma_ev": 5.202, "failures": [], "structure_from_the_learned_potential": {"cubic_cell_side_angstrom": 10.599, "positions_angstrom": {"Al": [[7.567, 1.917, 1.98], [0.926, 5.088, 0.402], [8.643, 4.698, 1.5], [6.339, 8.783, 2.915], [0.344, 4.034, 3.37], [6.804, 7.146, 0.492], [8.166, 6.862, 3.241], [0.242, 7.536, 7.965], [0.139, 8.443, 0.327], [4.726, 9.304, 5.2], [3.339, 3.482, 3.712], [2.564, 6.107, 2.561], [7.662, 7.1, 7.773], [4.819, 0.679, 2.403], [2.672, 7.529, 5.816], [9.219, 9.752, 2.098], [5.898, 1.512, 7.733], [8.527, 8.969, 9.411], [6.583, 4.553, 6.826], [8.501, 1.235, 8.97], [9.762, 3.667, 6.089], [1.741, 8.696, 3.004], [9.148, 4.935, 8.851], [2.071, 1.199, 3.116], [6.635, 3.592, 9.939], [2.249, 0.277, 0.322], [0.204, 6.624, 4.956], [10.389, 2.061, 1.115], [7.26, 3.892, 4.288], [5.618, 6.42, 5.001]], "O": [[3.444, 3.578, 5.39], [9.372, 6.421, 7.9], [5.479, 6.04, 0.495], [6.981, 2.398, 3.519], [1.615, 2.857, 3.546], [7.252, 0.702, 7.017], [9.997, 3.758, 7.838], [1.103, 3.259, 0.233], [7.505, 3.429, 0.876], [7.563, 10.423, 9.57], [6.43, 7.138, 3.621], [7.398, 7.54, 9.479], [7.349, 4.759, 8.664], [8.134, 6.488, 1.435], [2.247, 10.19, 3.695], [9.175, 10.272, 5.648], [3.985, 5.857, 9.04], [10.237, 2.123, 5.462], [0.073, 4.792, 4.991], [2.948, 5.948, 6.61], [0.853, 6.86, 0.209], [4.362, 8.743, 9.7], [4.775, 0.597, 8.749], [9.067, 9.018, 0.508], [8.042, 8.964, 3.056], [2.9, 7.766, 1.974], [9.803, 3.383, 2.188], [2.926, 5.457, 0.644], [1.756, 7.194, 4.115], [5.08, 9.902, 3.51], [0.832, 7.556, 6.328], [1.941, 7.278, 8.572], [0.972, 5.295, 2.296], [2.657, 2.464, 7.597], [4.296, 7.558, 4.97], [3.726, 5.033, 3.165], [8.022, 3.873, 5.957], [3.371, 9.207, 6.41], [9.673, 4.909, 10.522], [7.032, 2.211, 8.982], [4.912, 3.64, 10.248], [9.08, 0.924, 1.907], [9.316, 7.165, 4.455], [9.728, 1.914, 10.083], [1.73, 9.246, 0.077], [0.206, 8.912, 2.2], [5.339, 3.255, 7.288], [3.784, 1.874, 3.087], [1.228, 1.029, 1.551], [6.262, 0.852, 1.408], [4.41, 1.174, 6.334], [8.108, 8.791, 7.483], [6.128, 8.64, 1.158], [6.44, 9.295, 5.592], [1.897, 0.866, 9.32], [5.881, 4.691, 5.056], [8.192, 4.98, 3.282], [6.503, 6.381, 6.69], [3.883, 0.2, 0.947], [1.19, 0.229, 6.491], [9.834, 1.076, 7.829], [1.601, 4.733, 8.816], [10.257, 8.713, 9.07]], "Si": [[3.905, 2.74, 6.587], [4.347, 5.102, 10.477], [10.254, 0.735, 6.294], [7.722, 9.915, 6.336], [2.602, 5.817, 8.15]], "Zr": [[2.885, 0.266, 7.56], [5.578, 10.19, 10.348], [2.947, 7.646, 10.486], [0.881, 2.673, 8.932]]}}, "structure_relaxed_by_dft": {"cubic_cell_side_angstrom": 10.592, "positions_angstrom": {"Al": [[7.569, 1.913, 1.981], [0.921, 5.084, 0.403], [8.636, 4.693, 1.505], [6.325, 8.768, 2.91], [0.342, 4.031, 3.37], [6.798, 7.147, 0.487], [8.158, 6.863, 3.237], [0.241, 7.526, 7.965], [0.136, 8.437, 0.324], [4.726, 9.295, 5.199], [3.345, 3.484, 3.698], [2.56, 6.104, 2.559], [7.648, 7.102, 7.762], [4.823, 0.677, 2.406], [2.673, 7.522, 5.815], [9.21, 9.742, 2.095], [5.899, 1.515, 7.718], [8.526, 8.97, 9.397], [6.577, 4.548, 6.822], [8.504, 1.241, 8.964], [9.758, 3.664, 6.087], [1.733, 8.693, 3.012], [9.144, 4.931, 8.85], [2.074, 1.203, 3.114], [6.631, 3.586, 9.933], [2.251, 0.275, 0.322], [0.201, 6.617, 4.955], [10.392, 2.063, 1.115], [7.257, 3.884, 4.287], [5.604, 6.403, 4.991]], "O": [[3.417, 3.566, 5.38], [9.361, 6.422, 7.903], [5.455, 6.059, 0.495], [6.993, 2.383, 3.526], [1.621, 2.862, 3.53], [7.252, 0.711, 6.996], [9.993, 3.758, 7.834], [1.103, 3.258, 0.243], [7.496, 3.423, 0.88], [7.562, 10.422, 9.556], [6.418, 7.122, 3.611], [7.384, 7.545, 9.467], [7.344, 4.754, 8.665], [8.118, 6.477, 1.431], [2.243, 10.186, 3.704], [9.182, 10.265, 5.632], [3.983, 5.832, 9.032], [10.237, 2.125, 5.45], [0.077, 4.789, 4.991], [2.951, 5.939, 6.603], [0.845, 6.853, 0.203], [4.335, 8.762, 9.67], [4.778, 0.613, 8.748], [9.056, 9.009, 0.505], [8.033, 8.936, 3.041], [2.888, 7.763, 1.978], [9.797, 3.379, 2.189], [2.913, 5.454, 0.65], [1.751, 7.186, 4.113], [5.076, 9.889, 3.505], [0.835, 7.539, 6.329], [1.943, 7.275, 8.567], [0.967, 5.296, 2.301], [2.659, 2.465, 7.607], [4.291, 7.551, 4.964], [3.737, 5.04, 3.159], [8.019, 3.875, 5.957], [3.375, 9.196, 6.413], [9.662, 4.902, 10.523], [7.031, 2.212, 8.972], [4.91, 3.631, 10.257], [9.079, 0.92, 1.901], [9.298, 7.152, 4.467], [9.726, 1.918, 10.076], [1.727, 9.239, 0.074], [0.204, 8.906, 2.197], [5.332, 3.263, 7.288], [3.789, 1.876, 3.081], [1.232, 1.028, 1.551], [6.263, 0.853, 1.404], [4.413, 1.179, 6.336], [8.105, 8.792, 7.474], [6.113, 8.637, 1.151], [6.44, 9.288, 5.577], [1.9, 0.866, 9.318], [5.874, 4.675, 5.052], [8.186, 4.977, 3.284], [6.494, 6.375, 6.679], [3.883, 0.197, 0.952], [1.203, 0.227, 6.488], [9.832, 1.078, 7.821], [1.589, 4.737, 8.823], [10.257, 8.713, 9.06]], "Si": [[3.897, 2.747, 6.585], [4.337, 5.095, 10.481], [10.261, 0.735, 6.285], [7.724, 9.913, 6.32], [2.599, 5.81, 8.144]], "Zr": [[2.894, 0.255, 7.569], [5.576, 10.192, 10.335], [2.947, 7.642, 10.482], [0.885, 2.675, 8.93]]}}, "run_times": ["melt and quench on the learned potential PET-MAD-S 1.6 (with VASP's single points, to correct its pressure), 6 runs (97 to 102 atoms): 5,709 to 7,034 s each on 4 vCPUs (AMD EPYC).", "r²SCAN+rVV10 relaxation in VASP, 6 runs (97 to 102 atoms): 236 to 510 s each on 16 vCPUs (AMD EPYC, Intel Xeon).", "r²SCAN response to a field in VASP, 4 runs (97 to 102 atoms): 1,062 to 1,237 s each on 16 vCPUs (AMD EPYC, Intel Xeon).", "r²SCAN+rVV10 force constants in VASP, 4 runs (97 to 102 atoms): 371 to 645 s each on 16 vCPUs (AMD EPYC).", "r²SCAN+rVV10 elastic constants in VASP, 6 runs (97 to 102 atoms): 514 to 986 s each on 16 vCPUs (AMD EPYC, Intel Xeon).", "HSE06 levels in VASP, 4 runs (97 to 102 atoms): 78 to 164 s each on 16 vCPUs (AMD EPYC, Intel Xeon).", "r²SCAN optical spectrum in VASP, 4 runs (97 to 102 atoms): 243 to 668 s each on 16 vCPUs (AMD EPYC, Intel Xeon)."]}